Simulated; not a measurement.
{"formula": "CeVF6", "space_group": "C2/m", "property": "refractive index and optical absorption", "method": {"name": "r²SCAN+U by independent particles, moved to HSE06's gap, without excitons, local fields, phonons or spin–orbit coupling", "program": "dft", "known_error": "We have no test on magnets, and in our tests on 54 other crystals with direct gaps over 1.2 eV, it missed the refractive index measured below the gap by 3% on average."}, "notes": ["Spin–orbit coupling, which is left out, splits a partly filled f shell, and may change the gap and this spectrum markedly.", "The onsets share the error of HSE06's gap. In our tests on 44 magnetic insulators of 3d metals, HSE06 missed the measured gap, mostly an edge of absorption, by 0.7 eV on average, and was usually too wide.", "The remaining notes are on the crystal's structure and ground state.", "In our tests on five chlorides and bromides, the gap in r²SCAN with a U was up to 1.5 eV too narrow. We have tested no fluoride, whose gap may be several eV too narrow.", "r²SCAN+U can choose the wrong magnetic order, or give one to a crystal that really has none."], "caution": "Some of these results are doubtful; see the notes after them.", "values": {"refractive_index_at_long_wavelengths": 1.44, "electronic_permittivity": 2.08, "refractive_index_at_589_nm": 1.45, "birefringence_at_long_wavelengths": 0.005, "birefringence_at_589_nm": 0.005, "abbe_number": 60, "onset_of_direct_absorption_at_1_per_μm_eV": 4.04, "onset_above_band_gap_eV": 1.09, "onset_of_direct_absorption_at_10_per_μm_eV": 6.78, "direct_absorption_at_589_nm_per_μm": 0, "efficiency_of_an_ideal_solar_cell_0.5_μm_thick_by_direct_absorption_percent": 0.4}, "structure": {"cell": {"a": 10.074, "b": 6.018, "c": 5.832, "beta": 124.89}, "sites": [["Ce", "2a", 0, 0, 0], ["V", "2d", 0, 0.5, 0.5], ["F", "4i", 0.2724, 0, 0.3583], ["F", "8j", 0.0424, 0.2717, 0.7691]], "relaxed_in": "r²SCAN+U (U = 1 eV on Ce and 1 eV on V)", "starting_structure": "a calculated one from the Alexandria database"}, "ground_state": {"method": "r²SCAN+U", "program": "dft", "energy_above_hull_meV_per_atom": 74, "magnetic_order": "ferromagnetic", "kind_of_order_is_decided_in_this_method": false}, "notes_on_the_results": {"notes": ["Every transition is moved up by 2.12 eV, which makes the least direct gap 2.95 eV, as in HSE06. That is also its band gap, to within 0.02 eV.", "The transition across r²SCAN+U's least direct gap, at Γ, is forbidden or nearly so: its Kane energy 2|p|²/m is under 0.01 eV. No transition at that point up to 3.0 eV higher has a mean Kane energy of 1 eV.", "Direct absorption that is under 1 per μm, but can still matter in a thick piece, begins at the least direct gap of 2.95 eV.", "The polarisations' onsets lie close together: their spread, from where one reaches 1 per μm to where all do, is 0.02 eV.", "Up to 10 eV, the mean ε₂, smoothed by 0.1 eV, has 5 peaks, of which the lowest in energy and the most prominent are 0.19 at 5.5 eV, 0.51 at 6.8 eV, 1.1 at 8.0 eV and 0.92 at 9.3 eV.", "Sunlight (AM1.5G) offers 2.2 mA/cm² above the band gap of 2.94 eV, of which a film 500 nm thick on a mirror, with no reflection at its front, absorbs 0.2. With only the radiative loss of a perfect absorber with that gap, a film's efficiency would be 0.4%. That is as uncertain as the absorption near the edge.", "The shift exceeds the gap that it corrects, so the strength of the absorption near the edge is uncertain. Where that absorption is strong, the index is uncertain too, even at long wavelengths. In a magnet one shift for all transitions is crude, and those within an ion's own shell, which colour many such crystals, are missing. r²SCAN+U misplaces the f levels of Ce, so the transitions from or to them are unreliable.", "The remaining notes are on the crystal's structure and ground state.", "The magnetic order is undecided, since the runs disagree on how the lowest states rank.", "The magnetic order is in doubt, since the runs that ranked the orders may have filled the orbitals differently."]}, "run_times": {"this_property": ["HSE06 single point with band energies (8 atoms, 48 k-points, bands at 1 k-point, spin-polarised): 5.4 min on 16 vCPUs (AMD EPYC).", "r²SCAN+U single point with independent-particle optics, 2 runs (8 atoms, 288 k-points, spin-polarised): 24 s (1 k-point for the optics, 29 empty bands) and 11 min (47 empty bands, k·p interpolation between the k-points) on 16 vCPUs (Intel Xeon).", "r²SCAN+U single point with independent-particle optics, with its SCF unconverged (8 atoms, 288 k-points, 1 k-point for the optics, 29 empty bands, spin-polarised): 59 s on 16 vCPUs (Intel Xeon).", "Together these used 4.7 vCPU-hours."]}}